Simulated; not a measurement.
{"formula": "Ag6Mo10O33", "space_group": "P-1", "property": "point defect", "of": {"defect": "interstitial Ag"}, "method": {"name": "DD-RSH-CAM supercell at one k-point, with the atoms held where r²SCAN left them after a search in PBEsol, and corrected for its size", "program": "VASP 6.6.1, with our DFT code for the band gap and the permittivities, and pydefect 0.10.1 for the correction"}, "notes": ["Charges from +3 to −1 were calculated, in a supercell of 98 atoms whose images lie 9.5 Å apart. There, at one mean-value k-point, away from Γ, VASP relaxed ten defect structures with PBEsol, and then, with r²SCAN, the best at each charge that the defect held. A relaxation stops, often at its first step in the second functional, once it is predicted to gain under 4 meV more in the first or 8 meV in the second, and that gain is counted. One that runs out of steps may have up to 50 meV left. The size correction (after Kumagai and Oba) uses a static permittivity of 12 to 30 by axis.", "Where Ag has a partly filled d or f shell, its levels are less sure, since its structures and spins come from semilocal functionals, and a hybrid too can misplace such a shell.", "Each charge's spin was chosen at a k-point that splits degenerate levels, and in PBEsol unless another came close there, so a higher one may be the true one. Only its likeliest places were calculated, so a lower one may have been missed. Only the nearest neighbours are listed, so longer bonds may be left out.", "The remaining notes are on the crystal's structure and ground state.", "r²SCAN puts Cu's and Ag's filled d levels too high, so such a compound's gap is typically 0.8 to 1.5 eV too narrow, and can close."], "caution": "Some of these results are doubtful; see the notes after them.", "values": {"host_band_gap_eV": 4.25, "stable_charges": [1, 0], "further_charges_may_be_stable": true, "transition_levels": [{"charges": "+1/0", "above_valence_band_eV": 3.29, "below_conduction_band_eV": 0.96}]}, "structure": {"cell": {"a": 7.527, "b": 8.18, "c": 11.269, "alpha": 83.68, "beta": 77.36, "gamma": 74.75}, "sites": [["Ag", "2i", 0.1606, 0.478, 0.2098], ["Ag", "2i", 0.347, 0.0146, 0.2474], ["Ag", "2i", 0.494, 0.4472, 0.7621], ["Mo", "2i", 0.0678, 0.7647, 0.5074], ["Mo", "2i", 0.1505, 0.2041, 0.97], ["Mo", "2i", 0.182, -0.0007, 0.6842], ["Mo", "2i", 0.2904, 0.797, 0.9836], ["Mo", "2i", 0.4348, 0.2281, 0.4922], ["O", "1a", 0, 0, 0], ["O", "2i", 0.0302, 0.0115, 0.3764], ["O", "2i", 0.0373, 0.6201, 0.6264], ["O", "2i", 0.0993, 0.1713, 0.7742], ["O", "2i", 0.1054, 0.6686, 0.0218], ["O", "2i", 0.1787, 0.2122, 0.1181], ["O", "2i", 0.1778, 0.6512, 0.3814], ["O", "2i", 0.1864, 0.1756, 0.5188], ["O", "2i", 0.215, 0.8273, 0.7879], ["O", "2i", 0.2574, 0.3539, 0.8887], ["O", "2i", 0.2937, 0.8242, 0.5303], ["O", "2i", 0.327, 0.8006, 0.1301], ["O", "2i", 0.3484, 0.0065, 0.9208], ["O", "2i", 0.3915, 0.3826, 0.5917], ["O", "2i", 0.4049, 0.3306, 0.3531], ["O", "2i", 0.4432, 0.0148, 0.6216], ["O", "2i", 0.4839, 0.6509, 0.9147]], "relaxed_in": "r²SCAN", "starting_structure": "a calculated one from the Materials Project"}, "ground_state": {"method": "r²SCAN", "program": "our DFT code", "energy_above_hull_meV_per_atom": 15, "magnetic_order": "none"}, "notes_on_the_results": {"notes": ["VASP then ran DD-RSH-CAM on three of the defect's structures and on the perfect cell, with the atoms held. Those are the states that were stable in r²SCAN or might become so, with any other spin that lay lowest in PBEsol but that neither of the two could hold, and the hybrid hasn't tested any other charge. The valence-band top is the perfect cell's highest level, moved by r²SCAN's step from its k-point to the true top, and the gap of 4.2 eV is DD-RSH-CAM's by our DFT code. DD-RSH-CAM's share of exact exchange falls from 100% at short range to 20% at long range, which is the inverse of the crystal's electronic permittivity, and is half way between at 0.4 Å. Where a band edge is made of d levels whose shell isn't full, DD-RSH-CAM's gap can be far too wide: by 1 to 3 eV in the monoxides from MnO to NiO (Liu et al., 2020, J. Phys.: Condens. Matter 32, 015502). In our tests it is 0.7 eV too wide in TiO₂, whose shell is empty, and in LiCoO₂, whose cobalt has no moment, it is 6.5 eV where HSE06 gives 4.2.", "As the Fermi level rises through the gap, the defect's charge goes from +1 to 0. (+1/0) lies 3.29 eV above the valence-band top and 0.96 eV below the conduction-band bottom. No negative state was found to be stable in the gap (but no starting structure put a second electron into the first one's distortion).", "Counting from the valence-band top, the study from r²SCAN's energies, in HSE06's gap of 3.1 eV, has (+1/0) at 2.42 eV. That puts (+1/0) 0.70 eV below HSE06's conduction-band bottom. That study's energy at a charge of 0 isn't plain r²SCAN's, whose self-interaction tends to spread a carrier. The trapped electron's energy is taken from its orbital, as calculated in the same structure without that carrier.", "At a charge of +1, it has 4 O at 2.17 to 2.65 Å. At a charge of 0, with one unpaired electron and 71% of the atoms' spin on one Mo, it has 3 O at 2.17 to 2.37 Å.", "At a charge of 0, DD-RSH-CAM leaves a force of 1.5 eV/Å, net of any in the perfect cell, on an atom, so that state might gain up to some tenths of an eV by relaxing. With self-interaction taken out, the study in r²SCAN traps an electron 0.70 eV from the conduction-band bottom, at a charge of 0. Methods can differ by half an eV or more on such a carrier, even on one structure."], "on_the_method": {"known_error": "This sort of defect wasn't checked systematically, but donors' levels deeper than 0.1 eV were 0.4 eV from measured ones on average, and anion vacancies' 0.2 eV."}}, "run_times": {"this_property": ["Our DFT code, r²SCAN DFPT permittivity and Born charges with their ground state (49 atoms, 32 k-points, further k-points of its own for the field's response): 2.2 min on 16 vCPUs (AMD EPYC).", "Our DFT code, RPA@r²SCAN dielectric matrix at one q-point with its ground state (49 atoms, 1 k-point, 2,721 empty bands, 100 eV screening cutoff): 2.1 min on 16 vCPUs (AMD EPYC).", "Our DFT code, DD-RSH-CAM single point (49 atoms, 18 k-points): 5.4 min on 32 vCPUs (AMD EPYC).", "Our DFT code, DD-RSH-CAM's screened stand-in single point with band energies (49 atoms, 18 k-points, bands at 4 k-points): 10 min on 32 vCPUs (AMD EPYC).", "Our DFT code, r²SCAN single point (49 atoms, 18 k-points): 11 s on 16 vCPUs (AMD EPYC).", "Our DFT code, HSE06 single point with band energies (49 atoms, 18 k-points, bands at 4 k-points): 8.1 min on 32 vCPUs (AMD EPYC).", "Our DFT code, r²SCAN single point with band energies (49 atoms, 32 k-points, bands at 4 k-points): 18 s on 16 vCPUs (AMD EPYC).", "Our DFT code, r²SCAN DFPT Γ-point phonons, permittivity and Born charges with their ground state (49 atoms, 32 k-points, further k-points of its own for the field's response): 8.8 min on 16 vCPUs (AMD EPYC).", "Our DFT code, r²SCAN DFPT Γ-point phonons with their ground state (49 atoms, 96 k-points): 34 min on 16 vCPUs (AMD EPYC).", "pydefect, finite-size charge corrections, 18 runs: 2 to 6 s each on 4 vCPUs, summing to 65 s.", "Its runs, timed or not, include those on the perfect crystal, and the semilocal search for the defect's structures."]}}